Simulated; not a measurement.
{"formula": "CaMn2F6", "space_group": "P4_2/mnm", "property": "band gap", "method": {"name": "HSE06, without phonons or spin–orbit coupling", "program": "dft", "known_error": "We have no test on such salts of divalent manganese, and in our tests on ten ionic halides without moments, to which it gave 4 to 6 eV, HSE06 was 1.1 to 2.6 eV narrower than the measured band gap."}, "notes": ["Excitations within a partly filled d shell can absorb light far below this gap.", "The remaining notes are on the crystal's structure and ground state.", "r²SCAN+U can choose the wrong magnetic order, or give one to a crystal that really has none."], "structure": {"cell": {"a": 4.986, "c": 10.163}, "sites": [["Ca", "2a", 0, 0, 0], ["Mn", "4e", 0, 0, 0.3328], ["F", "4f", 0.3154, 0.3154, 0], ["F", "8j", 0.3001, 0.3001, 0.3259]], "relaxed_in": "r²SCAN+U (U = 1.7 eV on Mn)", "starting_structure": "a calculated one from the Alexandria database"}, "values": {"band_gap_eV": 5.27, "gap_type": "indirect", "valence_top_at": "R", "conduction_bottom_at": "Γ", "least_direct_gap_eV": 5.47, "least_direct_gap_at": "Γ", "sizes_of_the_largest_moments_within_atomic_spheres_μB": {"Mn": 4.28}}, "ground_state": {"method": "r²SCAN+U", "program": "dft", "energy_above_hull_meV_per_atom": 32, "band_gap_eV": 4.14, "magnetic_order": "antiferromagnetic"}, "run_times": {"this_property": ["HSE06 single point with band energies (18 atoms, 18 k-points, bands at 4 k-points, spin-polarised): 33 s on 16 vCPUs (AMD EPYC)."]}}